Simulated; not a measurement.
{"formula": "Ce8Sb2S15", "space_group": "I4_1cd", "property": "a calculation that gave no result", "of": "relaxed structure and ground state", "method": {"name": "HSEsol", "program": "dft", "in_general": "The crystal is relaxed with density functional theory in a plane-wave PAW code, using HSEsol, a hybrid of PBEsol with a quarter of exact exchange at short range, with spin. DFT starts from a learned potential's guess (PET-MAD or PET-OMat) where that lies near the starting structure, and from the starting structure too where the guess goes far. A few collinear magnetic orders are tried wherever a moment survives, and the relaxation keeps the starting symmetry unless such an order lowers it. All this is at 0 K, for perfectly ordered crystals, without zero-point energy, spin–orbit coupling, a Hubbard U or long-range dispersion forces. Here r²SCAN relaxes each crystal first and searches its magnetic orders. HSEsol then relaxes it again on a coarser k-mesh, and its energy is corrected to the usual mesh by the change that r²SCAN shows between the two. In HSE06, where we tested it, that leaves an error of about 2 meV per atom in an insulator, and up to 20 in a metal. Where both functionals give a crystal no moments and a gap of over 0.15 eV, and r²SCAN shows that the coarser mesh displaces its structure, that is corrected in the same way."}, "notes": ["Its times may leave out other runs that it had begun."], "structure": {"relaxed_in": null, "starting_structure": "a measured one from the Crystallography Open Database", "before_relaxation": {"space_group": "I4_1cd", "cell": {"a": 15.787, "c": 19.799}, "sites": [["Ce", "16b", 0.0189, 0.1498, 0], ["Ce", "16b", 0.0196, 0.3455, 0.8804], ["Ce", "16b", 0.1383, 0.2067, 0.248], ["Ce", "16b", 0.1424, 0.3506, 0.0671], ["Sb", "16b", 0.1028, 0.2844, 0.6651], ["S", "8a", 0, 0, 0.0689], ["S", "16b", 0.0235, 0.1714, 0.3612], ["S", "16b", 0.0267, 0.3267, 0.5164], ["S", "16b", 0.0367, 0.3487, 0.1914], ["S", "16b", 0.038, 0.1475, 0.6945], ["S", "16b", 0.1569, 0.1666, 0.1011], ["S", "16b", 0.1589, 0.2464, 0.9411], ["S", "16b", 0.1606, 0.3267, 0.7778]]}}, "notes_on_the_results": {"notes": ["The electrons did not reach self-consistency."]}, "run_times": {"this_calculation": ["The learned potential PET-MAD, first guess at the structure, which DFT may not use (100 atoms): 19 s on 4 vCPUs (AMD EPYC).", "r²SCAN single point, with its SCF unconverged, 134 runs (100 atoms, spin-polarised): from 13 min (2×2×2 k-mesh, light settings) to 3.6 h (32 k-points) on 16 vCPUs, summing to 127 h.", "r²SCAN single point, 44 runs (100 atoms, spin-polarised): from 1.8 h to 9.6 h (both of those: 2×2×2 k-mesh, light settings) on 32 vCPUs, summing to 171 h.", "r²SCAN single point (100 atoms, 2×2×2 k-mesh, light settings): 9.2 min on 16 vCPUs (Intel Xeon).", "r²SCAN relaxation, with its SCF unconverged (100 atoms, 2×2×2 k-mesh, spin-polarised): 26 min on 16 vCPUs (AMD EPYC).", "r²SCAN relaxation (100 atoms, 2×2×2 k-mesh, spin-polarised, 8 steps): 3.6 h on 32 vCPUs (AMD EPYC).", "r²SCAN single point, out of memory, 47 runs (100 atoms, 2×2×2 k-mesh, spin-polarised, light settings): 2 to 4 s each on 32 vCPUs, summing to 2.3 min.", "HSEsol single point, with its SCF unconverged, 7 runs (100 atoms, 1 k-point, spin-polarised): 2.9 to 37 min each on 32 vCPUs, summing to 1.8 h.", "PBEsol+U single point, with its SCF unconverged, 5 runs (100 atoms, 1 k-point, spin-polarised): 31 min to 1.8 h each on 16 vCPUs (Intel Xeon), summing to 5.1 h.", "PBEsol+U single point, stopped by an error (100 atoms, 1 k-point, spin-polarised): 76 min on 16 vCPUs (Intel Xeon).", "HSEsol single point (100 atoms, 1 k-point, spin-polarised): 5.5 h on 32 vCPUs (AMD EPYC).", "Together these used 7977 vCPU-hours."]}}